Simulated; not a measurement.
{"formula": "NaTlGa2Te4", "space_group": "I422", "property": "spin–orbit splittings at the band edges", "method": {"name": "r²SCAN with spin–orbit coupling", "program": "dft", "known_error": "In our tests on 11 semiconductors with no atom heavier than tellurium, r²SCAN's split-off energies were typically 5% under the measured ones (in Carrier and Wei, arXiv:cond-mat/0403409), while its gaps are usually too narrow, and its spin splittings have had only one test against measurement (Sakano et al., arXiv:1205.3005)."}, "notes": ["The bands, and so the gap, were made self-consistent with spin–orbit coupling, with no atom moved.", "Coordinates of k are in the reciprocal axes of the conventional cell.", "The remaining notes are on the crystal's structure and ground state.", "The gap in r²SCAN+rVV10 is typically 20 to 30% too narrow, by our tests.", "With spin–orbit coupling a gap in r²SCAN+rVV10 is usually too narrow, so it needn't be nearer the real one than the gap without."], "values": {"r²SCAN_gap_without_the_coupling_eV": 1.23, "r²SCAN_gap_with_the_coupling_eV": 1.05, "valence_top_at": "near k = (0.25, 0.25, 0)", "conduction_bottom_at": "near k = (0.5, 0.5, 0.26)", "valence_spin_splitting_meV": 4, "conduction_spin_splitting_meV": 82}, "structure": {"cell": {"a": 8.304, "c": 6.831}, "sites": [["Na", "2a", 0, 0, 0], ["Tl", "2b", 0, 0, 0.5], ["Ga", "4c", 0, 0.5, 0], ["Te", "8j", 0.3276, 0.8276, 0.25]], "relaxed_in": "r²SCAN+rVV10", "starting_structure": "a calculated one from the Open Quantum Materials Database"}, "ground_state": {"method": "r²SCAN+rVV10", "program": "dft", "energy_above_hull_meV_per_atom": 0, "magnetic_order": "none"}, "notes_on_the_results": {"notes": ["Without the coupling, neither edge is a threefold level that lies clear of the other bands, so no split-off energy is given.", "Spins at the valence edge: the band's two branches lie 4.4 meV apart. The edge is a valley away from the k-points at which time reversal makes them meet, so it has no linear coefficient.", "Spins at the conduction edge: the band's two branches lie 82 meV apart, with their spins along [0 0 1]. The edge is a valley away from the k-points at which time reversal makes them meet, so it has no linear coefficient."]}, "run_times": {"this_property": ["r²SCAN single point, 2 runs (8 atoms): 13 s (45 k-points) and 15 s (192 k-points) on 4 vCPUs (Intel Xeon).", "r²SCAN single point with band energies, 3 runs (8 atoms, 45 k-points): from 15 s (bands at 10 k-points) to 32 s (bands at 50 k-points) on 4 vCPUs (Intel Xeon), summing to 64 s.", "r²SCAN+SOC single point with band energies (8 atoms, 45 k-points, with a search for the band edges over many further k-points): 36 s on 16 vCPUs (Intel Xeon).", "Together these used 16 vCPU-minutes."]}}